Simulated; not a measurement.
{"formula": "BiTaO4", "space_group": "Pnna", "property": "the electronic and static permittivities, Born charges and optical vibrations at Γ", "method": {"name": "the dielectric response, starting from the crystal as relaxed in r²SCAN0", "program": "our DFT code", "run_in": "r²SCAN0", "by_quantity": ["birefringence: r²SCAN0, of the electrons alone, at long wavelengths; in size", "refractive index: r²SCAN0, of the electrons alone, at long wavelengths"], "in_general": "Perturbation theory gives the electronic permittivity and, except in most magnets, the Born charges. Where it can't take the ground state's functional, another stands in. Harmonic vibrations give the ions' part. Against measurements, r²SCAN's electronic permittivity was typically 5% off (HSE06's 2%), at worst 31% high or 66% low, and the top frequency 3%. Across 120 crystals, r²SCAN's static permittivity was typically 4% off below 20, and 21% above. Our DFT code gives the electrons' response and force constants. A repeat uses VASP. Our own scripts take slopes where runs give only forces or Berry phases, impose symmetry and sum rules, find the modes, and apply Gonze and Lee's formulas.", "caveats": ["Our DFT code calculated the response to a field and the vibrations at Γ by perturbation theory in r²SCAN0, for the relaxed crystal. The force constants come from a coarser k-mesh than usual, and are corrected by the change that r²SCAN shows between the two. The field's k-mesh was a little too coarse. So the response is corrected by two thirds of the change that r²SCAN shows from that mesh to a converged one, since HSE06's electronic permittivity changed by about that share in our tests."]}, "structure": {"cell": {"a": 5.618, "b": 11.749, "c": 4.958}, "sites": [["Bi", "4c", 0.25, 0, 0.2187], ["Ta", "4d", 0.6361, 0.25, 0.25], ["O", "8e", 0.0855, 0.0974, 0.9129], ["O", "8e", 0.1431, 0.6963, 0.0061]], "relaxed_in": "r²SCAN0", "starting_structure": "a measured one from the Crystallography Open Database"}, "values": {"electronic_permittivity": 4.76, "static_permittivity": 51.5, "refractive_index": 2.183, "birefringence": 0.045, "lowest_optical_vibration_at_Γ_in_cm⁻¹": 31, "highest_vibration_at_Γ_without_the_longitudinal_shift_in_cm⁻¹": 940, "highest_vibration_at_Γ_with_the_longitudinal_shift_in_cm⁻¹": 940}, "notes_on_the_results": {"notes": ["Our DFT code calculated the response to a field and the vibrations at Γ by perturbation theory in r²SCAN0, for the relaxed crystal. The force constants come from a coarser k-mesh than usual, and are corrected by the change that r²SCAN shows between the two. The field's k-mesh was a little too coarse. So the response is corrected by two thirds of the change that r²SCAN shows from that mesh to a converged one, since HSE06's electronic permittivity changed by about that share in our tests. Uncorrected, its mean is 4.64.", "Electronic permittivity ε∞, with the ions held: 4.81 along a, 4.84 along b and 4.64 along c, with a mean of 4.76. Well below the gap and above the vibrations, the mean gives a refractive index of 2.183, and the birefringence is 0.045.", "Born charges in e, as means over directions: Bi +4.36 (principal values +3.85, +4.19 and +5.05), Ta +7.43, O1 −2.86 (principal values −4.55, −2.91 and −1.10), O2 −3.04 (principal values −5.45, −2.28 and −1.39).", "Static permittivity, with the ions free and the cell held: 27.9 along a, 97.8 along b and 28.8 along c, with a mean of 51.5. Of the 46.8 that the ions add to the mean, 11.2 comes from the vibration at 31 cm⁻¹ (kinetic energy 69% Bi and 30% O), 8.93 from that at 102 cm⁻¹ (63% O and 27% Bi) and 7.09 from that at 105 cm⁻¹ (56% O, 32% Bi and 12% Ta). The polar vibrations' mean frequency, weighted by what each adds and taken over inverse squares, is 59 cm⁻¹.", "Optical vibrations at Γ, without the longitudinal shift, run from 31 to 940 cm⁻¹, and number 69. The lowest one's kinetic energy is 69% Bi and 30% O, and the highest one's 99% O. With the field that a long polar wave brings, the polar vibrations reach 798 cm⁻¹ at most, so the highest frequency is still the 940 of one that isn't polar."]}, "run_times": {"this_calculation": ["Our DFT code, r²SCAN0 DFPT Γ-point phonons with their ground state (24 atoms, 18 k-points): 24 min on 16 vCPUs (AMD EPYC).", "Our DFT code, r²SCAN DFPT Γ-point phonons with their ground state, 2 runs (24 atoms): 3.6 min (18 k-points) and 4.9 min (24 k-points) on 16 vCPUs (AMD EPYC).", "Our DFT code, r²SCAN0 single point (24 atoms, 8 k-points): 26 s on 16 vCPUs (AMD EPYC).", "Our DFT code, r²SCAN0 DFPT permittivity and Born charges with their ground state (24 atoms, 8 k-points): 4.6 min on 16 vCPUs (AMD EPYC).", "Our DFT code, r²SCAN DFPT permittivity and Born charges with their ground state (24 atoms, 8 k-points): 2.8 min on 4 vCPUs (Intel Xeon).", "Our DFT code, r²SCAN DFPT permittivity and Born charges with their ground state (24 atoms, 24 k-points, 6×6×6 k-mesh for the field's response in a reduced basis): 2.2 min on 16 vCPUs (AMD EPYC).", "Together these used 11 vCPU-hours."]}}